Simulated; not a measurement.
{"formula": "CrRuIrAl", "space_group": "F-43m", "property": "Bader charges", "method": {"name": "r²SCAN, with Bader's analysis of the density", "program": "our DFT code", "known_error": "In our tests on over 100 crystals, our DFT code's and VASP's mean charges of an element differed by 0.01 e in the median, and by about 0.3 e at most, in perchlorates, where our DFT code's match a calculation with all the electrons."}, "notes": ["A Bader charge is not an oxidation state: in a salt it's usually smaller, and in an alloy it also counts how the atoms share the space.", "Our own script averages the atoms' charges, and gives any maximum of the density on a bond between two like atoms of a non-metal or metalloid to those atoms.", "The values leave out spin–orbit coupling.", "The remaining notes are on the crystal's structure and ground state.", "In an intermetallic compound, boride, carbide or silicide of a transition metal, the gap in r²SCAN can be too wide as well as too narrow.", "r²SCAN can choose the wrong magnetic order, or give one to a crystal that really has none."], "structure": {"cell": {"a": 5.977}, "sites": [["Cr", "4a", 0, 0, 0], ["Ru", "4c", 0.25, 0.25, 0.25], ["Ir", "4d", 0.75, 0.75, 0.75], ["Al", "4b", 0.5, 0.5, 0.5]], "relaxed_in": "r²SCAN", "starting_structure": "a calculated one from the Alexandria database"}, "values": {"mean_charges_e": {"Cr": 1.04, "Ru": -1.08, "Ir": -2.08, "Al": 2.13}, "mean_basin_volumes_Å3": {"Cr": 9.1, "Ru": 17.9, "Ir": 21.8, "Al": 4.7}}, "ground_state": {"method": "r²SCAN", "program": "our DFT code", "energy_above_hull_meV_per_atom": 0, "magnetic_order": "antiferromagnetic"}, "run_times": {"this_property": ["Our DFT code, r²SCAN single point with Bader charges (16 atoms, 256 k-points, spin-polarised): 35 s on 16 vCPUs (AMD EPYC)."]}}